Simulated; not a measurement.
{"material": "amorphous La₅₉Ta₃₁Zr₅Te₅ oxide", "nominal_atomic_percent": {"La": 20.63, "O": 65.03, "Ta": 10.84, "Te": 1.75, "Zr": 1.75}, "how_its_cells_were_made": "The learned potential PET-MAD-S 1.6 cooled 6 melts of about 102 atoms (starting temperature 4100 to 4500 K) at 90 to 99 K/ps, with its pressure corrected to DFT's, to 45% of their starting temperature, and then to 300 K in a few ps. VASP, in r²SCAN+rVV10 without spin, then relaxed each glass's atoms and volume at 0 K. Springs kept the hot anions from pairing. So fast a quench leaves more disorder than a real glass has, and the composition may really crystallise or unmix.", "cell": "Number 2 of 6. One cell's values scatter about the glass's.", "atoms_in_the_cell": {"La": 21, "O": 65, "Ta": 11, "Te": 1, "Zr": 2}, "structure": {"method": "A learned potential's quench, last relaxed in r²SCAN+rVV10 by our DFT code.", "cubic_cell_side_angstrom": 11.441, "positions_angstrom": {"La": [[4.53, 1.33, 4.01], [10.94, 8.83, 4.32], [4.55, 3.68, 9.36], [10.38, 0.31, 6.89], [0.45, 0.8, 3.53], [6.94, 1.75, 7.12], [2.8, 0.62, 0.08], [7.66, 5.49, 8.16], [10.48, 6.54, 10.91], [6.69, 6.16, 1.41], [3.79, 6.95, 10.78], [0.83, 6.13, 7.09], [1.63, 9.25, 9.22], [10.58, 0.04, 10.9], [9.71, 3.29, 0.98], [5.39, 9.7, 1.97], [1.07, 5.3, 2.84], [3.9, 6.74, 3.84], [2.25, 1.15, 7.74], [4.35, 7.22, 7.35], [6.88, 8.51, 5.16]], "O": [[5.11, 1.68, 10.66], [1.2, 7.64, 11.29], [10.87, 7.17, 2.03], [10.21, 4.7, 7.24], [9.17, 9.69, 0.19], [4.15, 8.78, 9.3], [4.15, 8.61, 5.17], [2.95, 3.88, 3.44], [11.04, 2.56, 10.41], [2.77, 4.95, 10.34], [8.13, 7.59, 7.07], [10.9, 7.71, 8.71], [5.17, 4.74, 0.24], [0.87, 4.2, 5.26], [5.42, 2.62, 2.03], [1.43, 8.23, 5.7], [9.81, 10.89, 3.98], [2.93, 3.53, 7.45], [6.39, 8.3, 0.2], [6.71, 1.99, 4.69], [6.69, 10.72, 3.8], [4.87, 0.74, 7.63], [0.33, 11.16, 8.77], [6.42, 10.53, 9.57], [11.04, 1.37, 1.44], [3.19, 10.82, 3.97], [7.81, 5.31, 3.4], [0.63, 10.04, 2.56], [1.08, 10.31, 11.42], [2.34, 7.06, 8.49], [5.32, 6.01, 9.07], [3.26, 11.14, 9.54], [6.86, 10.99, 0.61], [3.29, 9.02, 1.04], [7.77, 2.19, 0.47], [2.27, 2.29, 9.88], [1.79, 7.66, 2.96], [6.43, 3.63, 8.17], [4.74, 3.5, 5.35], [8.94, 5.74, 1.13], [0.43, 4.76, 9.29], [6.01, 6.15, 5.69], [5.72, 9.35, 7.16], [8.16, 4.02, 5.84], [8.31, 7.78, 9.77], [9.07, 2.01, 8.29], [0.16, 2.36, 7.6], [2.96, 5.76, 5.8], [4.53, 0.39, 1.63], [8.15, 0.09, 5.88], [10.59, 6.23, 4.68], [5.31, 4.98, 3.02], [8.95, 10.22, 9.01], [10.3, 4.28, 3.14], [3.22, 5.83, 1.59], [2.63, 3.05, 0.89], [10.3, 1.99, 4.97], [5.88, 7.73, 3.05], [0.31, 4.66, 0.63], [0.9, 10.89, 5.51], [3.05, 10.19, 7.17], [8.72, 7.9, 3.66], [10.1, 9.36, 6.56], [9.22, 4.62, 9.81], [2.52, 1.85, 5.29]], "Ta": [[1.37, 3.8, 10.67], [10.36, 3.34, 8.7], [9.47, 6.28, 3.06], [6.13, 1.34, 0.68], [4.07, 4.09, 1.7], [2.56, 9.75, 5.43], [9.35, 8.61, 8.09], [1.47, 8.76, 1.41], [4.89, 10.41, 8.48], [2.83, 3.75, 5.59], [7.63, 9.42, 10.67]], "Te": [[8.17, 0.54, 4.03]], "Zr": [[10.19, 3.94, 5.26], [6.51, 4.44, 4.75]]}}, "density": {"method": "The volume that VASP's r²SCAN+rVV10 gave after the learned potential's quench.", "known_error": "It was 4% from the measured density (root mean square) in 45 oxide glasses and dense films.", "g_per_cm3": 6.94}, "thermal_conductivity": {"method": "Calculated by the harmonic theory of Allen and Feldman, in r²SCAN+rVV10 without spin, by our plane-wave PAW DFT code. That relaxed the cell's atoms again at its volume, to 0.003 eV/Å, and found its force constants by perturbation theory, at 500 eV and Γ. They were interpolated to 4×4×4 wavevectors, with the long-ranged forces of the Born charges. A mode's diffusivity sums its couplings to the others by the heat flux, and we gave that sum's delta function a Gaussian's standard deviation of 0.9 meV, which is four spacings of the lower half of the modes. The modes have Bose–Einstein statistics, and the structure is frozen at every temperature. Anharmonicity, the long free paths of sound waves, any electrons' heat and a film's interfaces are left out.", "known_error": "It usually reads low, and it failed its check on films. For about 55 bulk oxide glasses at room temperature, it gave a median 0.8 of the measured value, and 0.65 to 1.1 for eight in ten. About a quarter of those were measured as diffusivities, which we multiplied by our own heat capacities. For 19 oxide and nitride films the median was 0.8 too, but that range was 0.5 to 1.6, and it predicted the changes between one laboratory's films no better than assuming none. In–Zn and In–Ga–Zn oxides read 0.45 to 0.75, and no oxide of Hf or Zr could be checked. Other temperatures are nearly unchecked, and the cold values can be much lower still, as Si₃N₄'s was at 100 K.", "cautions": ["Some of these results are doubtful; see the notes after them."], "at_300_k_w_per_m_k": 0.752, "along_x_y_and_z_at_300_k_w_per_m_k": [0.823, 0.726, 0.707], "by_temperature_w_per_m_k": {"100 K": 0.422, "150 K": 0.553, "200 K": 0.645, "250 K": 0.708, "300 K": 0.752, "400 K": 0.805, "500 K": 0.834, "600 K": 0.851}, "notes_on_the_results": {"cautions": ["In this cell, some interpolated modes away from Γ are imaginary, and are left out."]}}, "dielectric_response": {"method": "Perturbation theory in r²SCAN+rVV10 by our DFT code, on a shifted 2×2×2 mesh, with the ions' part from the harmonic modes at Γ. One soft mode can dominate that part in a cell.", "known_error": "These weren't themselves checked against measurements. In 356 oxide cells both constants were a median 2% above those of a method in VASP, whose static constant erred by about 25% against measured oxides. That one was 1.6 to 1.8 times too high for five of nine films with much La or Zr, and only 0.4 to 0.6 of the four highest measured constants, those of Nb₂O₅, SrTa₂O₆, LaLuO₃ and a bismuth borate.", "electronic_dielectric_constant": 4.35, "static_dielectric_constant": 31.2, "mean_born_charges_e": {"La": 4.25, "O": -2.57, "Ta": 5.73, "Te": 4.17, "Zr": 5.37}}, "run_times": ["r²SCAN+rVV10 relaxation, perturbation theory with a field and Allen–Feldman sums in our DFT code (100 atoms): 738 s on 16 vCPUs (AMD EPYC)."]}